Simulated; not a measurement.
{"formula": "Ce2Sb", "space_group": "I4/mmm", "property": "optical response and colour of a metal", "method": {"name": "r²SCAN+rVV10", "program": "dft", "known_error": "In our tests on 21 metals, its reflectance near 633 nm missed the measured one by 4 percentage points in the median, but by 19 to 28 in copper, TiN and AuAl₂, and in an earlier test by 38 in VN."}, "notes": ["The spectrum is that of independent particles, without local fields or spin–orbit coupling. The free electrons' damping isn't calculated, but taken as 0.1 eV. The transitions between bands are smeared by 0.1 eV, and their lifetimes, which would smooth peaks and dips, are left out.", "A reflectance is a flat surface's at normal incidence, and the colour is that of its mirror reflection in daylight. They and ε are means over polarisations. The film is free-standing and has that mean ε, and the sunlight is AM1.5G. The sphere is far smaller than the wavelength, and a value for a range is a mean over photon energy.", "These are the figures of the magnetic order that is given, and can change much with that order. The plasma energy and colour can be far off if the moments are false. Correlation, which makes the electrons of a narrow f band heavier, is left out, so the real plasma energies are probably lower. r²SCAN+rVV10 misplaces the f levels of Ce, so the transitions from or to them are unreliable.", "The lowest plasmon is taken as the first energy at which ε₁ rises through zero with an ε₂ under 2, or under 5 if that zero is sharp. The strongest peak of energy loss can lie far higher. Over 8 eV ε₁ often grazes zero, so the plasmon can be many eV wide, and another zero could have counted. Its energy hasn't been tested against measurement.", "The remaining notes are on the crystal's structure and ground state.", "r²SCAN leaves the 4f electron of trivalent Ce at the Fermi level, which can make an insulator a metal. A partly filled 4f shell has several states in r²SCAN, and a calculation can end in one that is up to 0.1 eV per atom above the lowest.", "r²SCAN+rVV10 can give a metal moments that are too large, or that the real one lacks, and can choose the wrong order."], "caution": "The crystal's structure or ground state is in some doubt; see the notes after the results.", "values": {"unscreened_plasma_energy_of_free_electrons_eV": 2.45, "least_unscreened_plasma_energy_over_polarisations_eV": 1.17, "polarisation_of_plasmon_and_onset": "across c", "lowest_plasmon_eV": 13.09, "interband_onset_eV": null, "reflectance_percent": {"450 nm": 40, "550 nm": 42, "633 nm": 43, "650 nm": 44}, "permittivity_at_633_nm": {"ε1": 2.9, "ε2": 13}, "interband_ε2": {"0.5 eV": 53, "0.75 eV": 39, "1 eV": 23, "1.25 eV": 19, "1.5 eV": 15, "2 eV": 13, "3 eV": 12, "5 eV": 8.7}, "colour_CIELAB": {"L*": 71, "a*": 0, "b*": 2, "C*": 2}, "sunlight_absorbed_by_an_opaque_piece_percent": 51, "daylight_through_a_10_nm_film_percent": 35, "width_of_hyperbolic_range_eV": 0.0, "absorption_of_a_small_sphere_in_water_um2_per_um3": {"400 to 700 nm": 16, "700 to 1350 nm": 7.6}, "mean_interband_ε2_from_800_to_2500_nm": 28}, "structure": {"cell": {"a": 4.482, "c": 18.111}, "sites": [["Ce", "4c", 0, 0.5, 0], ["Ce", "4e", 0, 0, 0.18], ["Sb", "4e", 0, 0, 0.3637]], "relaxed_in": "r²SCAN+rVV10", "starting_structure": "a measured one from the Crystallography Open Database"}, "ground_state": {"method": "r²SCAN+rVV10", "program": "dft", "energy_above_hull_meV_per_atom": 0, "magnetic_order": "ferrimagnetic"}, "notes_on_the_results": {"notes": ["The free electrons' plasma energy is 2.45 eV (2.9 across c and 1.2 along c). The plasmon is given for light polarised across c, where the crystal conducts best. That polarisation's ε₁ first rises through zero at 1.68 eV, but with an ε₂ of 13 that is too damped to count as a plasmon. The lowest zero that is sharp, or has little loss, is the plasmon at 13.09 eV.", "For light polarised across c, the ε₂ of the transitions between bands is already over 1 at 0.3 eV, the lowest energy that is looked at, so no onset is given. A clear window, in which it stays under 1 just above the plasmon, is looked for only where the plasmon lies under 5 eV.", "The absorption of a small sphere of it in water has no strong, clear peak between 0.5 and 5 eV, but rises to 49 μm² per μm³ by 5 eV. The sphere's plasmon needs ε₁ near −3.5 and a small ε₂.", "From 0.3 eV, the lowest energy that is looked at, to 1.68 eV, ε₁ is negative for one polarisation and positive for another, and that is the widest of several such stretches. But to count as hyperbolic it has to be larger in size than ε₂ in both, and no such range is 0.05 eV wide. Within that stretch it comes nearest at 0.30 eV, where ε is −59 + 101i across c and 29 + 45i along c.", "The remaining notes are on the crystal's structure and ground state.", "A further run with spin–orbit coupling ended with markedly other moments than the ground state's, which may or may not be the coupling's doing."]}, "run_times": {"this_property": ["r²SCAN+rVV10 single point with independent-particle optics (6 atoms, 512 k-points, 98 empty bands, spin-polarised): 39 min on 4 vCPUs (AMD EPYC)."]}}